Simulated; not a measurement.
{"formula": "LaNiPt2", "space_group": "R-3m", "property": "plasma frequency and Fermi velocity", "method": {"name": "r²SCAN", "program": "The DFT code and BoltzTraP2 26.3.1", "known_error": "In our tests on 28 metals, its plasma frequencies missed the measured ones by 13% in the median and were mostly too high, most of all in the magnets Fe and FeSn, at 1.7 and 2.6 times the measured."}, "notes": ["BoltzTraP2 interpolated the bands from 826 irreducible k-points. The sums over the Fermi surface are at 300 K, without spin–orbit coupling. The plasma frequency is Drude's, unscreened. All electrons are taken to have one mean free path λ, which isn't calculated. Correlations that make electrons heavier are left out.", "These are the figures of the magnetic order that is given, and can change much with that order.", "The remaining notes are on the crystal's structure and ground state.", "r²SCAN can give a metal moments that are too large, or that the real one lacks, and can choose the wrong order."], "structure": {"cell": {"a": 5.45, "c": 25.197}, "sites": [["La", "3a", 0, 0, 0], ["La", "6c", 0, 0, 0.1403], ["Ni", "3b", 0, 0, 0.5], ["Ni", "6c", 0, 0, 0.3329], ["Pt", "18h", 0.1667, 0.8333, 0.2523]], "relaxed_in": "r²SCAN", "starting_structure": "a calculated one from the Open Quantum Materials Database"}, "values": {"plasma_frequency_eV": 2.79, "rms_fermi_velocity_1e5_m_per_s": 3.07, "resistivity_times_mean_free_path_1e-16_ohm_m2": 20.8, "lowest_plasma_frequency_eV": 2.66, "highest_plasma_frequency_eV": 2.85, "resistivity_times_mean_free_path_along_best_axis_1e-16_ohm_m2": 20.7, "resistivity_times_mean_free_path_along_worst_axis_1e-16_ohm_m2": 21.0, "spin_polarisation_of_current_percent": 5}, "ground_state": {"method": "r²SCAN", "program": "dft", "energy_above_hull_meV_per_atom": 34, "magnetic_order": "ferromagnetic"}, "notes_on_the_results": {"notes": ["The plasma frequency is 2.85 eV in the ab plane and 2.66 along c, with a root mean square of 2.79.", "The resistivity times λ is 20.7 × 10⁻¹⁶ Ω m² in the ab plane and 21.0 along c, with a harmonic mean of 20.8.", "The mean plasma frequency is 2.03 eV for the majority spin and 1.92 eV for the minority spin, which add in squares. In these sums the two spins have 0.24 and 0.33 states per eV and atom, with root-mean-square velocities of 3.46 and 2.76 × 10⁵ m/s. With one relaxation time, the current's spin polarisation is 5%, in favour of the majority spin."]}, "run_times": {"this_property": ["r²SCAN single point with band energies, 8 runs (12 atoms, 512 k-points, spin-polarised): from 21 s (bands at 48 k-points) to 63 s (bands at 320 k-points) on 16 vCPUs (AMD EPYC), summing to 6.7 min.", "BoltzTraP2, band interpolation and Boltzmann transport, 4 runs (12 atoms): from 6 s (18 bands, 48 irreducible k-points) to 12 s (18 bands, 826 irreducible k-points) on 4 vCPUs (AMD EPYC), summing to 31 s.", "Together these used 1.8 vCPU-hours."]}}